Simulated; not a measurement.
{"formula": "Fr2AmF7", "space_group": "C2/c", "property": "electric field gradients and quadrupole couplings", "method": {"name": "r²SCAN", "program": "dft", "known_error": "In our tests on 74 crystals, none a known magnet or with a U, 83 quadrupole couplings lay typically 10% from the measured ones, but small ones can be far off, and in four salts with nearly degenerate d orbitals Fe's Mössbauer splittings were mostly 1.6 to 3 times too large."}, "notes": ["The gradients are for atoms at rest. Vzz is the tensor's principal value of largest size. A site's number counts its element's sites in the structure's order.", "Spin–orbit coupling is left out, which can move the gradients at and beside Am. In our tests it moved some heavy elements' by next to nothing, and Bi's in Bi₂Se₃ by over half.", "We haven't compared a gradient at Fr with measurement, so the known error doesn't cover it.", "The gradients are those of the magnetic state, whose order, uneven filling of the orbitals or slight distortion can give a site a gradient or an asymmetry that the structure's symmetry forbids. Where it makes a site's atoms differ, the largest is given.", "The remaining notes are on the crystal's structure and ground state.", "Nearly all the compounds of Am and Fr from which the hull is built are copies of like elements' compounds, so a missing competing phase is likelier than usual.", "A partly filled 5f shell has several states in r²SCAN, and a calculation can end in one that is up to 0.1 eV per atom above the lowest, with another gap and another ranking of the magnetic orders. In our tests against measurement, r²SCAN bound trivalent americium too weakly, by about 0.8 eV for each Am atom, and tetravalent by 0.4. So it can make americium divalent where it really isn't.", "The ground state's moments on americium are the spins alone, without the orbital moments that spin–orbit coupling brings. In trivalent americium, the usual kind, the orbital moment cancels the spin, so americium may really have no moment.", "r²SCAN puts the filled 5f levels of americium too high and the empty ones too low, so the real gap may be much wider than r²SCAN's, as it was by 1.5 to 2 eV in our tests of three dioxides.", "With spin–orbit coupling a gap in r²SCAN is usually too narrow, so it needn't be nearer the real one than the gap without.", "r²SCAN can choose the wrong magnetic order, or give one to a crystal that really has none."], "caution": "Some of these results are doubtful; see the notes after them.", "values": {"sites": {"Fr": {"Vzz_1e21_V_per_m2": 10.1, "asymmetry": 0.46}, "Am": {"Vzz_1e21_V_per_m2": null}, "F1": {"Vzz_1e21_V_per_m2": 6.25, "asymmetry": 0.34, "Vzz_axis": "along b (towards a neighbouring Am)"}, "F2": {"Vzz_1e21_V_per_m2": 6.63, "asymmetry": 0.28, "Vzz_axis": "at 18° to its shortest bond (to Am)"}, "F3": {"Vzz_1e21_V_per_m2": 10.6, "asymmetry": 0.1, "Vzz_axis": "towards a neighbouring Am"}, "F4": {"Vzz_1e21_V_per_m2": 7.83, "asymmetry": 0.27, "Vzz_axis": "at 15° to its shortest bond (to Am)"}}}, "structure": {"cell": {"a": 14.57, "b": 7.347, "c": 8.26, "beta": 121.79}, "sites": [["Fr", "8f", 0.1707, 0.0189, 0.1236], ["Am", "4e", 0, 0.4619, 0.25], ["F", "4e", 0, 0.1686, 0.25], ["F", "8f", 0.0711, 0.3878, 0.0806], ["F", "8f", 0.0965, 0.3016, 0.7809], ["F", "8f", 0.1611, 0.3868, 0.4625]], "relaxed_in": "r²SCAN", "starting_structure": "a guess, made by putting other elements into another crystal's structure, with its cell estimated from like compounds, by learned potentials and a fit to DFT's volumes"}, "ground_state": {"method": "r²SCAN", "program": "dft", "energy_above_hull_meV_per_atom": 13, "magnetic_order": "ferromagnetic", "kind_of_order_is_decided_in_this_method": false}, "notes_on_the_results": {"notes": ["In 10²¹ V/m², Vzz comes out as +65.8 (asymmetry 0.85) at Am. That isn't given as a value, since the f shell may be partly filled, and this calculation can't be relied on for which of its orbitals are filled.", "By Löwdin's projections, F2's p orbital along the axis of Vzz holds 1.78 electrons, and the two across it 1.88 each on average; F3's p orbital along the axis of Vzz holds 1.75 electrons, and the two across it 1.90 each on average; F4's p orbital along the axis of Vzz holds 1.77 electrons, and the two across it 1.89 each on average. These counts move charge from anions to cations, so they compare only between sites with like neighbours, and to about 0.03 electron. In our tests an imbalance of under 0.2 electron followed the gradient poorly.", "Where the asymmetry is near 1, Vzz's sign and axis say little.", "The remaining notes are on the crystal's structure and ground state.", "The magnetic order is undecided, since the lowest states are too close to rank with confidence."]}, "run_times": {"this_property": ["r²SCAN single point with electric field gradients (20 atoms, 128 k-points, spin-polarised): 95 s on 16 vCPUs (Intel Xeon).", "r²SCAN single point (20 atoms, 128 k-points, spin-polarised): 1.8 min on 16 vCPUs (Intel Xeon).", "Together these used 54 vCPU-minutes."]}}